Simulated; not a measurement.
{"formula": "Zr4FeN2", "space_group": "Cmcm", "property": "orbital make-up of the electronic states", "method": {"name": "r²SCAN, with Löwdin's projections of the states", "program": "our DFT code", "known_error": "In our tests on 61 crystals, our DFT code and VASP agreed within 0.05 eV on a centre and 1 point on a share nine times in ten, but another choice of orbitals often changes a share by 10 to 60% of itself, and typically moves a centre by 0.1 eV, or by 0.3 for an early metal's d and 0.7 for a metal's p."}, "notes": ["Our DFT code projects the states on free atoms' orbitals, made orthogonal by Löwdin's method, and our own script averages over energy, so counts and shares are approximate.", "A shell's centre is the mean energy of the middle 80% of its filled states, over all its element's atoms, and its marks are the means around their 10% and 90% points. Its count includes its share of the bonds, so a formally empty shell has one too.", "What a shell has below the lowest energy that is counted, as in the 2s bands of N, O and F, is left out, so its count can be short.", "Energies are from the Fermi level, and states are counted down to −12 eV. A shell may have gaps between its marks, so its centre is a mean and needn't be a level. Weight in a distant band can pull a mark far out, and the centre too.", "Densities of states are of both spins, and are converged to about 5%, except beside narrow peaks and in dips. Those at the Fermi level are averaged over about 0.1 eV, so beside a steep edge they take in its tail.", "The rest of the states lies in shells that aren't named, such as most elements' outer s, or in no orbital, as between the atoms. Most metals' empty p shells aren't projected on, so their neighbours' counts and shares take in part of that weight.", "The remaining notes are on the crystal's structure and ground state.", "r²SCAN can give a metal moments that are too large, or that the real one lacks, and can choose the wrong order."], "structure": {"cell": {"a": 3.3, "b": 11.034, "c": 11.639}, "sites": [["Zr", "4a", 0, 0, 0], ["Zr", "4c", 0, 0.4321, 0.25], ["Zr", "8f", 0, 0.2691, 0.6113], ["Fe", "4c", 0, 0.1088, 0.25], ["N", "8f", 0, 0.3668, 0.0582]], "relaxed_in": "r²SCAN", "starting_structure": "a calculated one from the Alexandria database"}, "values": {"filled_shells": {"Zr 4d": {"electrons_per_atom": 2.8, "centre_eV": -2.4, "lower_mark_eV": -5.2, "upper_mark_eV": -0.5}, "Fe 3d": {"electrons_per_atom": 6.8, "centre_eV": -2.02, "lower_mark_eV": -3.0, "upper_mark_eV": -0.6}, "N 2p": {"electrons_per_atom": 4.1, "centre_eV": -4.69, "lower_mark_eV": -5.8, "upper_mark_eV": -3.1}}, "states_at_the_fermi_level_per_eV_per_atom": 0.42, "mean_states_per_eV_per_atom_in_ranges_from_the_fermi_level": {"−1.5 to 0 eV": 0.72, "−0.3 to 0 eV": 0.41, "0 to 0.3 eV": 0.47, "0 to 1.5 eV": 0.5}, "shares_at_the_fermi_level_percent": {"Zr 4d": 59, "Fe 3d": 25, "N 2p": 5, "the rest": 11}, "states_at_the_fermi_level_per_eV_per_atom_of_its_element": {"Zr 4d": 0.43, "Fe 3d": 0.71, "N 2p": 0.073}}, "ground_state": {"method": "r²SCAN", "program": "our DFT code", "energy_above_hull_meV_per_atom": 46, "magnetic_order": "antiferromagnetic"}, "notes_on_the_results": {"notes": ["Within 1.5 eV of the Fermi level the density of states, per eV and atom and averaged over about 0.1 eV, is highest (1.00) at −0.85 eV. It stays above half of that from −2.12 to −0.28 eV, which reaches beyond those 1.5 eV. Within 1.5 eV of the Fermi level it is lowest (0.39) at −0.10 eV."]}, "run_times": {"this_property": ["Our DFT code, r²SCAN single point with density of states (28 atoms, 132 k-points, 720-point k-mesh for the density of states, spin-polarised): 5.5 min on 16 vCPUs (AMD EPYC)."]}}